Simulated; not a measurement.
{"formula": "LiIO3", "space_group": "P4_2/n", "property": "effective masses", "method": {"name": "r²SCAN without spin–orbit coupling or phonons, as the bare bands' conductivity masses, averaged over each edge's carriers at 300 K", "program": "The DFT code and BoltzTraP2 26.3.1", "known_error": "We have no test on bands as narrow as its holes', whose masses depend strongly on the functional, and whose real carriers often hop as small polarons, while in our tests the electrons' masses of 12 semiconductors were 8% off HSE06's."}, "notes": ["A carrier's mass is the harmonic mean over directions.", "The distance to the next band is the least at one k-point, among the states within 0.1 eV of the edge.", "Spin–orbit coupling on its heavy atoms can change the masses markedly.", "The remaining notes are on the crystal's structure and ground state.", "The gap in r²SCAN is typically 20 to 30% too narrow, by our tests."], "values": {"electron_mass_mₑ": 2.4, "electron_masses_by_direction_mₑ": {"in the ab plane": 5.2, "along c": 1.2}, "electron_density_of_states_mass_mₑ": 2.7, "effective_density_of_conduction_states_at_300_K_per_cm3": 1.1e+20, "conduction_bottom_at": "A", "distance_to_the_next_conduction_band_eV": 0.0, "hole_mass_mₑ": 4.3, "hole_masses_by_direction_mₑ": {"in the ab plane": 3.3, "along c": 13}, "hole_density_of_states_mass_mₑ": 4.0, "effective_density_of_valence_states_at_300_K_per_cm3": 2e+20, "valence_top_at": "Γ", "distance_to_the_next_valence_band_eV": 0.0}, "structure": {"origin_choice": 2, "cell": {"a": 9.786, "c": 6.117}, "sites": [["Li", "8g", 0.069, 0.2282, 0.1017], ["I", "8g", 0.0328, 0.7424, 0.3823], ["O", "8g", 0.0556, 0.3431, 0.8384], ["O", "8g", 0.0823, 0.2977, 0.3948], ["O", "8g", 0.1192, 0.8338, 0.9364]], "relaxed_in": "r²SCAN", "starting_structure": "a measured one from the Crystallography Open Database"}, "ground_state": {"method": "r²SCAN", "program": "dft", "energy_above_hull_meV_per_atom": 0, "magnetic_order": "none"}, "run_times": {"this_property": ["r²SCAN single point with band energies, 6 runs (40 atoms, 16 k-points): from 7 s (bands at 18 k-points) to 97 s (bands at 320 k-points) on 16 vCPUs, summing to 4.9 min.", "BoltzTraP2, band interpolation and Boltzmann transport (40 atoms, 17 bands, 373 irreducible k-points): 8 s on 4 vCPUs (Intel Xeon).", "Together these used 79 vCPU-minutes."]}}